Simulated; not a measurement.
{"formula": "Cu2ZnSiTe4", "space_group": "I-42m", "property": "core-level shift in X-ray photoemission", "of": {"line": "Si 2p", "reference": "silicon, in space group 227"}, "method": {"name": "r²SCAN without spin–orbit coupling, with a core electron taken out of one atom in a supercell of 64 atoms, and the valence electrons relaxed (ΔSCF). Our own script subtracts the reference crystal's result", "program": "VASP 6.6.1, with our DFT code and pydefect 0.10.1 for a charged supercell's images", "known_error": "In our tests on 31 lines of mostly covalent crystals with a gap and no oxygen or halogen, it missed the measured shifts by 0.3 eV on average, usually too high, and by about 0.9 in diamond, AlN and ZnS, while in ionic oxides most shifts were about 1 eV too high."}, "notes": ["The hole leaves the supercell charged. The screening part includes a correction of +0.16 eV for its periodic images, with the electrons' permittivity of 10.8 to 11.7 that our DFT code gives in r²SCAN.", "Counted from the valence band's top, as the known error's measurements of such crystals are too, a shift tells as much of that top as of the atom's charge. Counted from the Fermi level, as most spectra are, the line would lie higher by up to that top's real distance from the conduction band. The top is r²SCAN's, whose error differs between kinds of state, so a small shift between two crystals with unlike tops may be the functional's.", "If the valence band's top is mainly of the p states of Te, spin–orbit coupling would raise it, and the shift with it, by tenths of an eV.", "The reference is counted from its valence band's top, so the shift is higher than it would be from its Fermi level, by up to its gap. The reference's hole is corrected for its periodic images, and that is subtracted with it.", "A positive shift is a higher binding energy than the reference's. The initial-state part is from the level's depth in the ground state, and the screening part is positive where the hole is screened less well than in the reference. Satellites, vibrations and surfaces are left out.", "The level's depth is from the crystal's own cell, and the screening part from two runs of the supercell with the same settings, with the hole and without. There the hole's atom is a species of its own, and the others may have softer PAW files.", "The reference was calculated at its measured structure.", "The remaining notes are on the crystal's structure and ground state.", "r²SCAN+rVV10 puts Cu's and Ag's filled d levels too high, so such a compound's gap is typically 0.6 to 1.1 eV too narrow, and can close.", "With spin–orbit coupling a gap in r²SCAN+rVV10 is usually too narrow, so it needn't be nearer the real one than the gap without."], "caution": "Some of these results are doubtful; see the notes after them.", "values": {"binding_energy_from_the_valence_band_top_eV": 100.59, "binding_energy_shift_eV": 1.8, "initial_state_part_eV": 2.06, "screening_part_eV": -0.26, "counted_from": "the valence band's top", "reference_counted_from": "the valence band's top"}, "structure": {"cell": {"a": 5.947, "c": 11.842}, "sites": [["Cu", "4d", 0, 0.5, 0.25], ["Zn", "2a", 0, 0, 0], ["Si", "2b", 0, 0, 0.5], ["Te", "8i", 0.2422, 0.2422, 0.3703]], "relaxed_in": "r²SCAN+rVV10", "starting_structure": "a calculated one from the Materials Project"}, "ground_state": {"method": "r²SCAN+rVV10", "program": "our DFT code", "energy_above_hull_meV_per_atom": 11, "magnetic_order": "none"}, "notes_on_the_results": {"notes": ["In r²SCAN, whose gaps are usually too narrow, the hole pulls an empty level down to the valence band, and 0.1 electrons fall into it. That makes the energy less sure than usual. If a real hole does so too, its line has satellites, and this is the energy of its best screened part."]}, "run_times": {"this_property": ["Our DFT code, r²SCAN DFPT permittivity and Born charges with their ground state (8 atoms, 147 k-points, 147-point k-mesh for the density and further k-points of its own for the field's response): 35 s on 16 vCPUs (AMD EPYC).", "Our DFT code, r²SCAN DFPT permittivity and Born charges with their ground state (2 atoms, 9×9×9 k-mesh, 9×9×9 k-mesh for the density and further k-points of its own for the field's response): 3 s on 4 vCPUs (AMD EPYC).", "pydefect, image-charge correction, 2 runs: 2 s each on 4 vCPUs (AMD EPYC).", "Its runs, timed or not, include those on its reference."]}}